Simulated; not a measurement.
{"formula": "Rb3VTe2Se2", "space_group": "Fmm2", "property": "orbital make-up of the electronic states", "method": {"name": "r²SCAN+rVV10, with Löwdin's projections of the states", "program": "our DFT code", "known_error": "In our tests on 61 crystals, our DFT code and VASP agreed within 0.05 eV on a centre and 1 point on a share nine times in ten, but another choice of orbitals often changes a share by 10 to 60% of itself, and typically moves a centre by 0.1 eV, or by 0.3 for an early metal's d and 0.7 for a metal's p."}, "notes": ["Our DFT code projects the states on free atoms' orbitals, made orthogonal by Löwdin's method, and our own script averages over energy, so counts and shares are approximate.", "A shell's centre is the mean energy of the middle 80% of its filled states, over all its element's atoms, and its marks are the means around their 10% and 90% points. Its count includes its share of the bonds, so a formally empty shell has one too.", "Energies are from the valence-band top, and states are counted down to −17 eV. A shell may have gaps between its marks, so its centre is a mean and needn't be a level. Weight in a distant band can pull a mark far out, and the centre too.", "The shares of the highest filled and the lowest empty state are means over any states that are degenerate with them. Those within 0.3 eV can differ, since a flatter band nearby can outweigh that state.", "The rest of the states lies in shells that aren't named, such as most elements' outer s, or in no orbital, as between the atoms. Most metals' empty p shells aren't projected on, so their neighbours' counts and shares take in part of that weight.", "These states are calculated without spin–orbit coupling, which would split Rb 4p, Se 4p and Te 5p.", "The remaining notes are on the crystal's structure and ground state.", "Without spin–orbit coupling, a narrow gap in r²SCAN+rVV10 of a compound of Sb, Te, Hg or Tl can be too wide as well as too narrow."], "values": {"filled_shells": {"Rb 4p": {"electrons_per_atom": 6.0, "centre_eV": -10.78, "lower_mark_eV": -11.1, "upper_mark_eV": -10.4}, "V 3d": {"electrons_per_atom": 3.7, "centre_eV": -1.87, "lower_mark_eV": -3.4, "upper_mark_eV": -1.3}, "Te 5s": {"electrons_per_atom": 1.8, "centre_eV": -9.68, "lower_mark_eV": -10.6, "upper_mark_eV": -9.5}, "Te 5p": {"electrons_per_atom": 4.8, "centre_eV": -1.18, "lower_mark_eV": -2.3, "upper_mark_eV": -0.3}, "Se 4p": {"electrons_per_atom": 4.8, "centre_eV": -1.73, "lower_mark_eV": -2.6, "upper_mark_eV": -0.4}}, "shares_within_0.3_eV_of_the_valence_band_top_percent": {"Te 5p": 68, "Se 4p": 28, "V 3d": 1, "the rest": 3}, "shares_within_0.3_eV_of_the_conduction_band_bottom_percent": {"V 3d": 70, "Se 4p": 11, "Te 5p": 9, "the rest": 10}, "shares_of_the_highest_filled_state_percent": {"Te 5p": 81, "Se 4p": 18, "the rest": 1}, "shares_of_the_lowest_empty_state_percent": {"V 3d": 75, "Se 4p": 5, "Te 5p": 5, "the rest": 15}}, "structure": {"cell": {"a": 10.844, "b": 12.788, "c": 8.684}, "sites": [["Rb", "4a", 0, 0, 0], ["Rb", "8b", 0.25, 0.25, 0.0983], ["V", "4a", 0, 0, 0.5173], ["Te", "8c", 0, 0.164, 0.3527], ["Se", "8d", 0.1697, 0, 0.6672]], "relaxed_in": "r²SCAN+rVV10", "starting_structure": "a calculated one from the Open Quantum Materials Database"}, "ground_state": {"method": "r²SCAN+rVV10", "program": "our DFT code", "energy_above_hull_meV_per_atom": 58, "magnetic_order": "none"}, "notes_on_the_results": {"notes": ["The highest energy at which Rb 4p holds most of the states is −10.37 eV, and the next band begins 0.50 eV above that."]}, "run_times": {"this_property": ["Our DFT code, r²SCAN+rVV10 single point with density of states (8 atoms, 5×5×5 k-mesh, 10×10×10 k-mesh for the density of states): 25 s on 16 vCPUs (AMD EPYC)."]}}